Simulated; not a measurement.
{"formula": "La2ScP3", "space_group": "P-3m1", "property": "optical response and colour of a metal", "method": {"name": "r²SCAN", "program": "dft", "known_error": "In our tests on 21 metals, its reflectance near 633 nm missed the measured one by 4 percentage points in the median, but by 19 to 28 in copper, TiN and AuAl₂, and in an earlier test by 38 in VN."}, "notes": ["The spectrum is that of independent particles, without local fields or spin–orbit coupling. The free electrons' damping isn't calculated, but taken as 0.1 eV. The transitions between bands are smeared by 0.1 eV, and their lifetimes, which would smooth peaks and dips, are left out.", "A reflectance is a flat surface's at normal incidence, and the colour is that of its mirror reflection in daylight. They and ε are means over polarisations. The film is free-standing and has that mean ε, and the sunlight is AM1.5G. The sphere is far smaller than the wavelength, and a value for a range is a mean over photon energy. The dip is the lowest clear local minimum from 390 to 750 nm, and its place is only rough.", "r²SCAN misplaces the f levels of La, so the transitions from or to them are unreliable."], "caution": "Some of these results are doubtful; see the notes after them.", "structure": {"cell": {"a": 4.125, "c": 10.064}, "sites": [["La", "2d", "1/3", "2/3", 0.3202], ["Sc", "1a", 0, 0, 0], ["P", "1b", 0, 0, 0.5], ["P", "2d", "1/3", "2/3", 0.8583]], "relaxed_in": "r²SCAN", "starting_structure": "a calculated one from the Open Quantum Materials Database"}, "values": {"unscreened_plasma_energy_of_free_electrons_eV": null, "polarisation_of_plasmon_and_onset": "none, as they are those of the mean ε", "lowest_plasmon_eV": null, "interband_onset_eV": null, "reflectance_percent": {"450 nm": 35, "550 nm": 35, "633 nm": 36, "650 nm": 36}, "permittivity_at_633_nm": {"ε1": 9.1, "ε2": 9.6}, "dip_in_reflectance": {"wavelength_nm": 500, "reflectance_percent": 34}, "interband_ε2": {"0.5 eV": 3.5, "0.75 eV": 10, "1 eV": 11, "1.25 eV": 9.9, "1.5 eV": 10, "2 eV": 9.5, "3 eV": 9.8, "5 eV": 8.8}, "colour_CIELAB": {"L*": 66, "a*": 1, "b*": 0, "C*": 1}, "sunlight_absorbed_by_an_opaque_piece_percent": 63, "daylight_through_a_10_nm_film_percent": 41, "width_of_hyperbolic_range_eV": 0.0, "absorption_of_a_small_sphere_in_water_um2_per_um3": {"400 to 700 nm": 11, "700 to 1350 nm": 4.5}, "mean_interband_ε2_from_800_to_2500_nm": 9.5}, "ground_state": {"method": "r²SCAN", "program": "dft", "energy_above_hull_meV_per_atom": 64, "magnetic_order": "none"}, "notes_on_the_results": {"notes": ["In this method it is a semimetal, whose few free carriers depend on how the Fermi level is smeared. Their plasma energy comes out about 1.1 eV (1.0 across c and 1.1 along c), which is too rough to count as a value, and the plasmon gets none either.", "Up to 8 eV, the mean ε₂ of the transitions between bands has local peaks of 11 at 0.9 eV, 11 at 3.4 eV, 11 at 4.2 eV and 8.3 at 6.0 eV. It is already over 1 at 0.3 eV, the lowest energy that is looked at, so no onset is given.", "At 633 nm, depending on the polarisation, it reflects 37% across c and 34% along c, a contrast of 3 points.", "The absorption of a small sphere of it in water has no strong, clear peak between 0.5 and 5 eV, but rises to 46 μm² per μm³ by 5 eV. The sphere's plasmon needs ε₁ near −3.5 and a small ε₂.", "From 5.10 eV to 5.38 eV, ε₁ is negative for one polarisation and positive for another, and that is the widest of several such stretches. But to count as hyperbolic it has to be larger in size than ε₂ in both, and no such range is 0.05 eV wide. Within that stretch it comes nearest at 5.20 eV, where ε is −0.38 + 8.1i across c and 2.1 + 7.4i along c."]}, "run_times": {"this_property": ["r²SCAN single point with independent-particle optics (6 atoms, 540 k-points, 96 bands, k·p interpolation between the k-points): 46 s on 4 vCPUs (AMD EPYC)."]}}